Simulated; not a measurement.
{"formula": "Ba3IrCl2", "space_group": "C2/m", "property": "electric field gradients and quadrupole couplings", "method": {"name": "r²SCAN+rVV10", "program": "dft", "known_error": "These runs use's own PAW data, which differ from the ground state's."}, "notes": ["The gradients are for atoms at rest. Vzz is the tensor's principal value of largest size. A coupling is the size of eQVzz/h, for the isotope's tabulated quadrupole moment Q (Stone, IAEA, INDC(NDS)-0833, 2021). A site's number counts its element's sites in the structure's order.", "Spin–orbit coupling is left out, which can move the gradients at and beside Ir. In our tests it moved some heavy elements' by next to nothing, and Bi's in Bi₂Se₃ by over half."], "structure": {"cell": {"a": 7.759, "b": 13.4, "c": 8.033, "beta": 108.7}, "sites": [["Ba", "4i", 0.2824, 0, 0.7772], ["Ba", "8j", 0.2467, 0.3212, 0.7736], ["Ir", "4g", 0, 0.3321, 0], ["Cl", "2a", 0, 0, 0], ["Cl", "2d", 0, 0.5, 0.5], ["Cl", "4h", 0, 0.1575, 0.5]], "relaxed_in": "r²SCAN+rVV10", "starting_structure": "a calculated one from the Alexandria database"}, "values": {"sites": {"Ba1": {"Vzz_1e21_V_per_m2": 1.9, "asymmetry": 0.13, "isotope": "137Ba", "quadrupole_coupling_size_MHz": 10.8, "highest_NQR_line_MHz": 5.43}, "Ba2": {"Vzz_1e21_V_per_m2": 1.96, "asymmetry": 0.51, "isotope": "137Ba", "quadrupole_coupling_size_MHz": 11.2, "highest_NQR_line_MHz": 5.84}, "Ir": {"Vzz_1e21_V_per_m2": -17.5, "asymmetry": 0.04, "Vzz_axis": "at 57° to its shortest bond (to Ba)", "isotope": "191Ir", "quadrupole_coupling_size_MHz": 345, "highest_NQR_line_MHz": 173}, "Cl1": {"Vzz_1e21_V_per_m2": 0.94, "asymmetry": 0.04, "isotope": "35Cl", "quadrupole_coupling_size_MHz": 1.85, "highest_NQR_line_MHz": 0.925}, "Cl2": {"Vzz_1e21_V_per_m2": -0.95, "asymmetry": 0.6, "isotope": "35Cl", "quadrupole_coupling_size_MHz": 1.88, "highest_NQR_line_MHz": 0.995}, "Cl3": {"Vzz_1e21_V_per_m2": -0.54, "asymmetry": 0.5, "isotope": "35Cl", "quadrupole_coupling_size_MHz": 1.07, "highest_NQR_line_MHz": 0.557}}}, "ground_state": {"method": "r²SCAN+rVV10", "program": "dft", "energy_above_hull_meV_per_atom": 26, "magnetic_order": "none"}, "notes_on_the_results": {"notes": ["By Löwdin's projections in the DFT code, Ir's d orbitals hold 8.35 electrons, and dxy + dx²−y² − (dxz + dyz)/2 − dz² is −0.01, with z along the axis of Vzz. These counts move charge from anions to cations, so they compare only between sites with like neighbours, and to about 0.03 electron. A positive imbalance makes Vzz more positive, but uneven p orbitals, which aren't counted, often outweigh it.", "The gradient at Ir is less sure than the known error says.", "At Ba1, Ba2, Cl1, Cl2 and Cl3, a coarser mesh of k-points may change the gradient by up to a quarter, or by 0.04 × 10²¹ V/m² where it is small."]}, "run_times": {"this_property": ["r²SCAN+rVV10 single point with electric field gradients (12 atoms, 512 k-points): 2.1 min on 4 vCPUs (Intel Xeon).", "r²SCAN+rVV10 single point with electric field gradients on a coarser k-mesh as a check (12 atoms, 240 k-points): 1.8 min on 4 vCPUs (Intel Xeon).", "r²SCAN+rVV10 single point (12 atoms, 240 k-points): 20 s on 16 vCPUs (AMD EPYC).", "Together these used 21 vCPU-minutes."]}}